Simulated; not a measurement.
{"formula": "Ag3AlSe3", "space_group": "P2_1/c", "property": "Bader charges", "method": {"name": "r²SCAN+rVV10, with Bader's analysis of the density", "program": "our DFT code", "known_error": "In our tests on over 100 crystals, our DFT code's and VASP's mean charges of an element differed by 0.01 e in the median, and by about 0.3 e at most, in perchlorates, where our DFT code's match a calculation with all the electrons."}, "notes": ["Sites are numbered by element in the order of the structure's list, and are given only where an element's atoms differ by 0.05 e or more.", "A Bader charge is not an oxidation state: in a salt it's usually smaller, and in an alloy it also counts how the atoms share the space.", "Our own script averages the atoms' charges, and gives any maximum of the density on a bond between two like atoms of a non-metal or metalloid to those atoms.", "The remaining notes are on the crystal's structure and ground state.", "r²SCAN+rVV10 puts Cu's and Ag's filled d levels too high, so such a compound's gap is typically 0.6 to 1.1 eV too narrow, and can close."], "caution": "The crystal's structure or ground state is in some doubt; see the notes after the results.", "values": {"mean_charges_e": {"Ag": 0.29, "Al": 2.21, "Se": -1.03}, "charges_of_unlike_sites_e": {"Se1": -0.98, "Se2": -1.21, "Se3": -0.89}, "mean_basin_volumes_Å3": {"Ag": 20.4, "Al": 6.3, "Se": 31.2}}, "structure": {"cell": {"a": 6.989, "b": 13.207, "c": 9.906, "beta": 135.26}, "sites": [["Ag", "4e", 0.0217, 0.1722, 0.2798], ["Ag", "4e", 0.1247, 0.1515, 0.0421], ["Ag", "4e", 0.4404, 0.7154, 0.8464], ["Al", "4e", 0.0275, 0.074, 0.6431], ["Se", "4e", 0.1889, 0.5441, 0.7583], ["Se", "4e", 0.2818, 0.5767, 0.2031], ["Se", "4e", 0.3448, 0.2125, 0.8028]], "relaxed_in": "r²SCAN+rVV10", "starting_structure": "a calculated one from the Alexandria database"}, "ground_state": {"method": "r²SCAN+rVV10", "program": "our DFT code", "energy_above_hull_meV_per_atom": 34, "magnetic_order": "none"}, "notes_on_the_results": {"notes": ["The remaining notes are on the crystal's structure and ground state.", "The crystal's relaxation moved far from the starting structure."]}, "run_times": {"this_property": ["Our DFT code, r²SCAN+rVV10 single point with Bader charges (28 atoms, 64 k-points): 46 s on 16 vCPUs (AMD EPYC)."]}}